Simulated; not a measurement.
{"formula": "C9H10N2", "space_group": "P2_1", "property": "refractive index and optical absorption", "method": {"name": "r²SCAN+rVV10 by independent particles, moved to HSE06's gap, without excitons, local fields, phonons or spin–orbit coupling", "program": "dft", "known_error": "In our tests on three crystals of molecules or rare-gas atoms the refractive index was 6 to 9% too high, partly because their relaxed cells are denser than the measured ones."}, "notes": ["Local fields, which are strong in a molecule or a molecular ion, would lower the index most along its bonds, and can halve the birefringence.", "The onsets rest on HSE06's gap, which is too narrow in such crystals, and leave out excitons, which lower a real edge and so take back much of that error, or reverse it. In our two tests, that gap lay 0.3 and 0.4 eV above the measured edge of absorption.", "Coordinates of k are in the reciprocal axes of the conventional cell.", "The remaining notes are on the crystal's structure and ground state.", "In a crystal of molecules, the gap in r²SCAN+rVV10 was typically 35 to 45% narrower than by G₀W₀ in our tests."], "values": {"refractive_index_at_long_wavelengths": 1.74, "electronic_permittivity": 3.02, "refractive_index_at_589_nm": 1.77, "refractive_index_at_589_nm_by_polarisation": {"along b": 1.7, "at 7° from a": 1.78, "nearly perpendicular to the ab plane": 1.84}, "birefringence_at_long_wavelengths": 0.127, "birefringence_at_589_nm": 0.142, "abbe_number": 31, "onset_of_direct_absorption_at_1_per_μm_eV": 5.13, "onset_above_band_gap_eV": 0.17, "onset_of_direct_absorption_at_10_per_μm_eV": 5.39, "direct_absorption_at_589_nm_per_μm": 0, "efficiency_of_an_ideal_solar_cell_0.5_μm_thick_by_direct_absorption_percent": 0.0}, "structure": {"cell": {"a": 5.902, "b": 7.124, "c": 9.005, "beta": 100.77}, "sites": [["C", "2a", 0.0145, 0, 0.3453], ["C", "2a", 0.1185, 0.564, 0.1474], ["C", "2a", 0.2032, 0.1124, 0.3381], ["C", "2a", 0.2053, 0.4643, 0.7634], ["C", "2a", 0.2137, 0.5401, 0.9183], ["C", "2a", 0.2634, 0.9695, 0.5657], ["C", "2a", 0.3077, 0.6775, 0.1481], ["C", "2a", 0.3606, 0.0929, 0.478], ["C", "2a", 0.368, 0.6627, 1.0027], ["H", "2a", 0.0544, 0.3224, 0.4794], ["H", "2a", 0.0682, 0.8908, 0.025], ["H", "2a", 0.0183, 0.5368, 0.2337], ["H", "2a", 0.2248, 0.1979, 0.2428], ["H", "2a", 0.2354, 0.3121, 0.7692], ["H", "2a", 0.3511, 0.5234, 0.7197], ["H", "2a", 0.3265, 0.9163, 0.6781], ["H", "2a", 0.3892, 0.7631, 0.2415], ["H", "2a", 0.509, 0.7324, 0.964], ["H", "2a", 0.5253, 0.1617, 0.51], ["N", "2a", 0.0549, 0.9139, 0.4835], ["N", "2a", 0.0642, 0.4817, 0.0082]], "relaxed_in": "r²SCAN+rVV10", "starting_structure": "a measured one from the Crystallography Open Database"}, "ground_state": {"method": "r²SCAN+rVV10", "program": "dft", "energy_above_hull_meV_per_atom": 170, "magnetic_order": "none"}, "notes_on_the_results": {"notes": ["Every transition is moved up by 0.82 eV, which makes the least direct gap 5.12 eV, as in HSE06. The band gap in HSE06 is 4.96 eV, and without phonons nothing is absorbed between the two.", "The transition across r²SCAN+rVV10's least direct gap, at a point near k = (0.06, 0, −0.2), is weak: its Kane energy 2|p|²/m is 0.35 eV, as a mean over polarisations. The first transition at that point whose mean Kane energy is 1 eV or more lies 0.43 eV higher.", "Some polarisation reaches 1 per μm at 5.12 eV, and at 5.22 eV all of them do, a spread of 0.10 eV. The first polarisation lies at 17° from a and the last at 27° from c, 90° apart.", "Up to 12 eV, the mean ε₂, smoothed by 0.1 eV, has peaks of 4.5 at 6.9 eV and 1.2 at 9.8 eV.", "The remaining notes are on the crystal's structure and ground state.", "Its volume ends 5% smaller than in the measured structure from which it began. The calculation leaves out thermal and zero-point expansion."]}, "run_times": {"this_property": ["HSE06 single point with band energies (42 atoms, 18 k-points, bands at 7 k-points): 36 s on 16 vCPUs (Intel Xeon).", "r²SCAN+rVV10 single point with independent-particle optics (42 atoms, 54 k-points, 151 bands, k·p interpolation between the k-points): 32 s on 16 vCPUs (Intel Xeon).", "r²SCAN+rVV10 single point with independent-particle optics (42 atoms, 54 k-points, 1 k-point for the optics, 62 empty bands): 31 s on 16 vCPUs (Intel Xeon).", "Together these used 26 vCPU-minutes."]}}